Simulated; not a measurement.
{"formula": "PuRhAsH", "space_group": "P4/nmm", "property": "plasma frequency and Fermi velocity", "method": {"name": "r²SCAN", "program": "The DFT code and BoltzTraP2 26.3.1", "known_error": "In our tests on 28 metals, its plasma frequencies missed the measured ones by 13% in the median and were mostly too high, most of all in the magnets Fe and FeSn, at 1.7 and 2.6 times the measured."}, "notes": ["BoltzTraP2 interpolated the bands from 1024 irreducible k-points. The sums over the Fermi surface are at 300 K, without spin–orbit coupling, averaged over magnetic domains. The plasma frequency is Drude's, unscreened. All electrons are taken to have one mean free path λ, which isn't calculated. Correlations that make electrons heavier are left out.", "In reality an actinide's 5f bands are much changed by spin–orbit coupling and by correlation, which are left out, so these figures are only a rough guide wherever those bands reach the Fermi level.", "These are the figures of the magnetic order that is given, and can change much with that order.", "The remaining notes are on the crystal's structure and ground state.", "A partly filled 5f shell has several states in r²SCAN, and a calculation can end in one that is up to 0.1 eV per atom above the lowest, with another gap and another ranking of the magnetic orders. In our tests, r²SCAN's volumes for metals with moments on plutonium ran from 6% too small to 10% too large.", "The ground state's moments on plutonium are the spins alone, without the orbital moments that spin–orbit coupling brings. The real moments on plutonium, and their order, may be quite different, and in many such metals they vanish.", "DFT can miss strong correlation in the 5f bands of plutonium, so the real states at the Fermi level may be quite different.", "r²SCAN can give a metal moments that are too large, or that the real one lacks, and can choose the wrong order."], "values": {"plasma_frequency_eV": 1.2, "rms_fermi_velocity_1e5_m_per_s": 1.44, "resistivity_times_mean_free_path_1e-16_ohm_m2": 60.9, "lowest_plasma_frequency_eV": 1.16, "highest_plasma_frequency_eV": 1.28, "resistivity_times_mean_free_path_along_best_axis_1e-16_ohm_m2": 59.4, "resistivity_times_mean_free_path_along_worst_axis_1e-16_ohm_m2": 64.2}, "structure": {"origin_choice": 2, "cell": {"a": 4.018, "c": 7.506}, "sites": [["Pu", "2c", 0.25, 0.25, 0.3441], ["Rh", "2a", 0.75, 0.25, 0], ["As", "2c", 0.25, 0.25, 0.8042], ["H", "2b", 0.75, 0.25, 0.5]], "relaxed_in": "r²SCAN", "starting_structure": "a calculated one from the Alexandria database"}, "ground_state": {"method": "r²SCAN", "program": "dft", "energy_above_hull_meV_per_atom": 0, "magnetic_order": "antiferromagnetic"}, "notes_on_the_results": {"notes": ["The plasma frequency is 1.16 eV in the ab plane and 1.28 along c, with a root mean square of 1.20. On their own k-mesh, these sums have 0.40 states per eV and atom at the Fermi level.", "The resistivity times λ is 59.4 × 10⁻¹⁶ Ω m² in the ab plane and 64.2 along c, with a harmonic mean of 60.9."]}, "run_times": {"this_property": ["r²SCAN single point with band energies, 8 runs (16 atoms, 432 k-points, spin-polarised): from 72 s (bands at 59 k-points) to 4.7 min (bands at 363 k-points) on 16 vCPUs (Intel Xeon), summing to 26 min.", "BoltzTraP2, band interpolation and Boltzmann transport, 4 runs (16 atoms, 16 bands): from 4 s (59 irreducible k-points) to 7 s (1,024 irreducible k-points) on 4 vCPUs, summing to 20 s.", "Together these used 7.0 vCPU-hours."]}}